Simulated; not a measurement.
{"formula": "Zr2Co3Cu", "space_group": "P6_3/mmc", "property": "optical response and colour of a metal", "method": {"name": "r²SCAN", "program": "dft", "known_error": "In our tests on 21 metals, its reflectance near 633 nm missed the measured one by 4 percentage points in the median, but by 19 to 28 in copper, TiN and AuAl₂, and in an earlier test by 38 in VN."}, "notes": ["The spectrum is that of independent particles, without local fields or spin–orbit coupling. The free electrons' damping isn't calculated, but taken as 0.1 eV. The transitions between bands are smeared by 0.1 eV, and their lifetimes, which would smooth peaks and dips, are left out.", "A reflectance is a flat surface's at normal incidence, and the colour is that of its mirror reflection in daylight. They and ε are means over polarisations. The film is free-standing and has that mean ε, and the sunlight is AM1.5G. The sphere is far smaller than the wavelength, and a value for a range is a mean over photon energy.", "These are the figures of the magnetic order that is given, and can change much with that order. The plasma energy and colour can be far off if the moments are false.", "The lowest plasmon is taken as the first energy at which ε₁ rises through zero with an ε₂ under 2, or under 5 if that zero is sharp. The strongest peak of energy loss can lie far higher. Over 8 eV ε₁ often grazes zero, so the plasmon can be many eV wide, and another zero could have counted. Its energy hasn't been tested against measurement.", "The remaining notes are on the crystal's structure and ground state.", "r²SCAN puts the magnetic metals Cr, Fe and Co too low in energy beside many of their compounds, so one that has been made can seem unstable, most of all where that element is among its competing phases.", "r²SCAN can give a metal moments that are too large, or that the real one lacks, and can choose the wrong order."], "structure": {"cell": {"a": 4.876, "c": 8.329}, "sites": [["Zr", "4f", "1/3", "2/3", 0.0696], ["Co", "6h", 0.8302, 0.6604, 0.25], ["Cu", "2a", 0, 0, 0]], "relaxed_in": "r²SCAN", "starting_structure": "a calculated one from the Alexandria database"}, "values": {"unscreened_plasma_energy_of_free_electrons_eV": 2.97, "least_unscreened_plasma_energy_over_polarisations_eV": 2.35, "polarisation_of_plasmon_and_onset": "across c", "lowest_plasmon_eV": 16.44, "interband_onset_eV": null, "reflectance_percent": {"450 nm": 59, "550 nm": 62, "633 nm": 64, "650 nm": 65}, "permittivity_at_633_nm": {"ε1": -7.0, "ε2": 30}, "interband_ε2": {"0.5 eV": 71, "0.75 eV": 49, "1 eV": 51, "1.25 eV": 48, "1.5 eV": 40, "2 eV": 28, "3 eV": 16, "5 eV": 8.6}, "plasmonic_quality_−ε1/ε2_at_633_nm": 0.24, "colour_CIELAB": {"L*": 83, "a*": 0, "b*": 3, "C*": 3}, "sunlight_absorbed_by_an_opaque_piece_percent": 37, "daylight_through_a_10_nm_film_percent": 17, "width_of_hyperbolic_range_eV": 0.0, "absorption_of_a_small_sphere_in_water_um2_per_um3": {"400 to 700 nm": 13, "700 to 1350 nm": 3.3}, "mean_interband_ε2_from_800_to_2500_nm": 49}, "ground_state": {"method": "r²SCAN", "program": "dft", "energy_above_hull_meV_per_atom": 61, "magnetic_order": "ferromagnetic"}, "notes_on_the_results": {"notes": ["The free electrons' plasma energy is 2.97 eV (3.2 across c and 2.4 along c). The plasmon is given for light polarised across c, where the crystal conducts best. That polarisation's ε₁ first rises through zero at 0.68 eV, but with an ε₂ of 52 that is too damped to count as a plasmon. The lowest zero that is sharp, or has little loss, is the plasmon at 16.44 eV.", "For light polarised across c, the ε₂ of the transitions between bands is already over 1 at 0.3 eV, the lowest energy that is looked at, so no onset is given. A clear window, in which it stays under 1 just above the plasmon, is looked for only where the plasmon lies under 5 eV.", "At 633 nm, depending on the polarisation, it reflects 63% across c and 66% along c, a contrast of 3 points.", "The absorption of a small sphere of it in water has no strong, clear peak between 0.5 and 5 eV, but rises to 62 μm² per μm³ by 5 eV. The sphere's plasmon needs ε₁ near −3.5 and a small ε₂.", "From 1.42 eV to 1.61 eV, ε₁ is negative for one polarisation and positive for another, and that is the widest of several such stretches. But to count as hyperbolic it has to be larger in size than ε₂ in both, and no such range is 0.05 eV wide. Within that stretch it comes nearest at 1.44 eV, where ε is −0.49 + 42i across c and 0.51 + 42i along c."]}, "run_times": {"this_property": ["r²SCAN single point with independent-particle optics (12 atoms, 600 k-points, 203 bands, k·p interpolation between the k-points, spin-polarised): 2.4 min on 16 vCPUs (Intel Xeon)."]}}